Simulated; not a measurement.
{"formula": "Ag2HgI4", "space_group": "P-42m", "property": "point defect", "of": {"defect": "Hg on Ag's site"}, "method": {"name": "HSE06 supercell at one k-point, with the atoms held where r²SCAN+rVV10 left them after a search in PBEsol, and corrected for its size", "program": "VASP 6.6.1, with our DFT code for the band gap and the permittivities, and pydefect 0.10.1 for the correction"}, "notes": ["Charges from +1 to −1 were calculated, in a supercell of 56 atoms whose images lie 12.7 Å apart. There, at one mean-value k-point, away from Γ, VASP relaxed ten defect structures with PBEsol, and then, with r²SCAN+rVV10, the best at each charge that the defect held. A relaxation stops, often at its first step in the second functional, once it is predicted to gain under 4 meV more in the first or 8 meV in the second, and that gain is counted. One that runs out of steps may have up to 50 meV left. The size correction (after Kumagai and Oba) uses a static permittivity of 8.7 to 9.2 by axis.", "Only the nearest neighbours are listed, so longer bonds may be left out.", "The remaining notes are on the crystal's structure and ground state.", "r²SCAN+rVV10 puts Cu's and Ag's filled d levels too high, so such a compound's gap is typically 1 to 2 eV too narrow, and can close.", "With spin–orbit coupling a gap in r²SCAN+rVV10 is usually too narrow, so it needn't be nearer the real one than the gap without."], "caution": "Some of these results are doubtful; see the notes after them.", "values": {"host_band_gap_eV": 2.03, "stable_charges": null, "transition_levels": [{"charges": "+1/-1", "above_valence_band_eV": null, "below_conduction_band_eV": null}]}, "structure": {"cell": {"a": 6.369, "c": 6.322}, "sites": [["Ag", "2e", 0.5, 0, 0], ["Hg", "1b", 0.5, 0.5, 0.5], ["I", "4n", 0.2319, 0.2319, 0.2668]], "relaxed_in": "r²SCAN+rVV10", "starting_structure": "a calculated one from the Materials Project"}, "ground_state": {"method": "r²SCAN+rVV10", "program": "our DFT code", "energy_above_hull_meV_per_atom": 9, "magnetic_order": "none"}, "notes_on_the_results": {"notes": ["VASP then ran HSE06 on four of the defect's structures and on the perfect cell, with the atoms held. Those are the states that were stable in r²SCAN or might become so, and the hybrid hasn't tested any other charge. The valence-band top is the perfect cell's highest level, moved by r²SCAN's step from its k-point to the true top, and the gap of 2.0 eV is HSE06's by our DFT code. These values leave out spin–orbit coupling, which narrows the ground state's gap by 0.22 eV.", "As the Fermi level rises through the gap, the defect's charge seems to go from +1 to −1. (+1/−1) isn't settled: at a charge of 0, the study in r²SCAN, with self-interaction taken out, traps its electron, and the hybrid binds it less than that study does, and by under 0.6 eV if at all, on a structure from that study. Whatever that state's energy, the charges +1 and −1 cross 1.73 eV above the valence-band top and 0.30 eV below the conduction-band bottom, so the donor level is at least that deep. The charge of −1 may not be stable at all, since the state at a charge of 0 may lie lower.", "Counting from the valence-band top, the study from r²SCAN+rVV10's energies, in the same gap, has (+1/−1) at 1.53 eV.", "At a charge of +1, it has 4 I at 2.82 Å, where Ag had 4 I at 2.82 Å. At a charge of −1, it has 1 Hg at 2.77 Å, 1 Ag at 3.04 Å and 2 I at 3.15 Å, where Ag had 4 I at 2.82 Å (of which 2 I are now 3.52 to 4.18 Å away), and lies 1.9 Å off the site.", "These further numbers aren't settled. A state at a charge of 0 isn't counted, since a carrier is bound less than in r²SCAN with its self-interaction taken out. If it is counted, then by HSE06's own states, at +1, 0 and −1, the metastable (+1/0) lies 0.12 eV below the conduction-band bottom.", "Another form of this crystal is 4 meV per atom lower, so this one may be unstable to a distortion that this supercell can't hold."], "on_the_method": {"known_error": "This sort of defect wasn't checked systematically, but donors' levels deeper than 0.1 eV were 0.3 eV from measured ones on average, and anion vacancies' 0.5 eV."}}, "run_times": {"this_property": ["Our DFT code, r²SCAN single point, 2 runs (7 atoms): 8 s (36 k-points) and 16 s (150 k-points) on 4 vCPUs (AMD EPYC).", "Our DFT code, r²SCAN single point with band energies, 2 runs (7 atoms, 36 k-points): 8 s (bands at 3 k-points) and 19 s (bands at 46 k-points) on 4 vCPUs (AMD EPYC).", "Our DFT code, HSE06 single point with band energies (7 atoms, 54 k-points, bands at 2 k-points): 78 s on 16 vCPUs (Intel Xeon).", "Our DFT code, r²SCAN single point with band energies (7 atoms, 5×5×5 k-mesh, bands at 4 k-points): 14 s on 4 vCPUs (Intel Xeon).", "Our DFT code, r²SCAN DFPT Γ-point phonons, permittivity and Born charges with their ground state (7 atoms, 5×5×5 k-mesh, further k-points of its own for the field's response): 60 s on 16 vCPUs (Intel Xeon).", "pydefect, finite-size charge corrections, 18 runs: 2 to 4 s each on 4 vCPUs, summing to 46 s.", "Its runs, timed or not, include those on the perfect crystal, and the semilocal search for the defect's structures."]}}